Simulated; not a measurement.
{"formula": "EuSn3I8", "space_group": "R-3m", "property": "Mössbauer parameters", "of": {"nucleus": "119Sn"}, "method": {"name": "r²SCAN+rVV10", "program": "dft", "known_error": "In our tests its isomer shifts missed 27 measured ones by 0.12 mm/s on average, and its splittings were typically a quarter off, and too large for tin(II)."}, "notes": ["The parameters are for atoms at rest. Velocities are for the γ ray of 23.87 keV. The splitting has the sign of eQVzz, for the excited level's tabulated quadrupole moment Q of −132 mb (Stone, IAEA, INDC(NDS)-0833, 2021). A site's number counts its element's sites in the structure's order.", "The hyperfine field rests on the calculated magnetic order, leaves out its orbital and dipolar parts, and isn't given as a value. At Sb in Pd₂MnSb it was 15% too large (Phys. Rev. C 13, OSTI 7362589).", "The isomer shift is against CaSnO₃ or SnO₂, from the density at the nucleus by a straight line that is fitted to the measured shifts of 27 sites. How well it ranks similar crystals hasn't been tested.", "Spin–orbit coupling is left out, which can move the gradients at and beside Eu, Sn and I. In our tests it moved some heavy elements' by next to nothing, and Bi's in Bi₂Se₃ by over half.", "The gradients are those of the magnetic state, whose order, uneven filling of the orbitals or slight distortion can give a site a gradient or an asymmetry that the structure's symmetry forbids.", "The remaining notes are on the crystal's structure and ground state.", "r²SCAN can make the volume of a compound of divalent Eu 5% too small.", "r²SCAN puts europium's filled 4f states too high, so the real gap may be much wider than r²SCAN's.", "The ground state's two gaps alone don't show whether spin–orbit coupling has inverted the bands.", "With spin–orbit coupling a gap in r²SCAN+rVV10 is usually too narrow, unless the bands are inverted, so it needn't be nearer the real one than the gap without.", "r²SCAN+rVV10 can choose the wrong magnetic order, or give one to a crystal that really has none."], "caution": "The crystal's structure or ground state is in some doubt; see the notes after the results.", "structure": {"cell": {"a": 4.514, "c": 84.351}, "sites": [["Eu", "3a", 0, 0, 0], ["Sn", "3b", 0, 0, 0.5], ["Sn", "6c", 0, 0, 0.0838], ["I", "6c", 0, 0, 0.1885], ["I", "6c", 0, 0, 0.2713], ["I", "6c", 0, 0, 0.3557], ["I", "6c", 0, 0, 0.4389]], "relaxed_in": "r²SCAN+rVV10", "starting_structure": "a calculated one, made by putting other elements into a structure from the Materials Project or the Crystallography Open Database and relaxing it with the learned potential PET-OMat"}, "values": {"sites": {"Sn1": {"isomer_shift_mm_per_s": 4.06, "quadrupole_splitting_mm_per_s": -0.08, "Vzz_1e21_V_per_m2": 0.91, "asymmetry": 0, "Vzz_axis": "along c", "contact_hyperfine_field_T": null}, "Sn2": {"isomer_shift_mm_per_s": 4.06, "quadrupole_splitting_mm_per_s": -0.07, "Vzz_1e21_V_per_m2": 0.88, "asymmetry": 0, "Vzz_axis": "along c", "contact_hyperfine_field_T": null}}, "mean_isomer_shift_mm_per_s": 4.06}, "ground_state": {"method": "r²SCAN+rVV10", "program": "dft", "energy_above_hull_meV_per_atom": 5, "magnetic_order": "ferromagnetic", "kind_of_order_is_decided_in_this_method": false}, "notes_on_the_results": {"notes": ["At Sn1 the calculation gives a contact hyperfine field of zero.", "At Sn2 the calculation gives a contact hyperfine field of −0.1 T, counted as positive along the crystal's net spin moment.", "By Löwdin's projections, Sn1's valence shell holds 1.98 s and 1.67 p electrons, of which the p orbital along the axis of Vzz holds 0.55 electrons, and the two across it 0.56 each on average; Sn2's valence shell holds 1.98 s and 1.67 p electrons, of which the p orbital along the axis of Vzz holds 0.55 electrons, and the two across it 0.56 each on average. These counts move charge from anions to cations, so they compare only between sites with like neighbours, and to about 0.03 electron. In our tests an imbalance of under 0.2 electron followed the gradient poorly. In a few test crystals an s electron was worth about +3.6 mm/s of shift, and a p electron −0.4.", "The remaining notes are on the crystal's structure and ground state.", "The magnetic order is undecided, since the lowest states are too close to rank with confidence."]}, "run_times": {"this_property": ["r²SCAN+rVV10 single point with electric field gradients (12 atoms, 128 k-points, spin-polarised): 76 s on 16 vCPUs (Intel Xeon).", "r²SCAN+rVV10 single point (12 atoms, 128 k-points, spin-polarised): 87 s on 16 vCPUs (Intel Xeon).", "Together these used 43 vCPU-minutes."]}}